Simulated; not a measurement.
{"formula": "Ca2Au4AlSi3", "space_group": "P-4m2", "property": "relaxed structure and formation energy", "method": {"name": "r²SCAN", "program": "our DFT code", "known_error": "On alloys and other crystals with few anions or none in our tests, it missed measured formation enthalpies by 0.05 eV per atom and volumes by 1.5% on average. Its competing phases and elements may have used any of our builds. Put on one zero, their energies agreed within 0.13 meV per atom in nine of ten, but about one magnetic run in fifty ended in another state."}, "notes": ["A learned potential took the relaxation's first steps, and DFT finished it. No distortion of lower symmetry was looked for, except any that an order of spins or orbitals brings, so the crystal may be unstable against one.", "The values with spin–orbit coupling rest on a further run, with no atom moved. All the others leave it out. In our tests on six compounds, our DFT code and VASP differed by 0.01 eV per atom on average in the coupling's effect on the formation energy.", "The hull is built from a list of measured and predicted phases of these elements, in the same method. Most of those were relaxed by a learned potential and then loosely by DFT, which in a few left the potential's cell as it was.", "In our tests the cohesive energies of 22 transition metals missed by 0.4 eV per atom on average, and a compound carries its elements' errors in proportion.", "The states at the Fermi level are averaged over about 0.1 eV.", "A label such as Au1 counts that element's sites, in the structure's order.", "The formation energy is relative to fcc Ca, fcc Au, fcc Al and diamond Si.", "Our list of phases has no other structure of this formula, so none was compared."], "structure": {"cell": {"a": 4.234, "c": 10.625}, "sites": [["Ca", "2g", 0, 0.5, 0.242], ["Au", "1a", 0, 0, 0], ["Au", "1b", 0.5, 0.5, 0], ["Au", "2g", 0, 0.5, 0.6359], ["Al", "1c", 0.5, 0.5, 0.5], ["Si", "1d", 0, 0, 0.5], ["Si", "2g", 0, 0.5, 0.8652]], "relaxed_in": "r²SCAN", "before_relaxation": {"source": "a calculated one from the Alexandria database", "space_group": "P-4m2", "cell": {"a": 4.251, "c": 10.797}, "sites": [["Ca", "2g", 0, 0.5, 0.2413], ["Au", "1a", 0, 0, 0], ["Au", "1b", 0.5, 0.5, 0], ["Au", "2g", 0, 0.5, 0.6365], ["Al", "1c", 0.5, 0.5, 0.5], ["Si", "1d", 0, 0, 0.5], ["Si", "2g", 0, 0.5, 0.8643]]}}, "values": {"formation_energy_eV_per_atom": -0.558, "energy_above_hull_meV_per_atom": 11, "cohesive_energy_eV_per_atom": 4.1, "band_gap_eV": 0.0, "states_at_fermi_level_per_eV_per_atom": 0.34, "unenhanced_sommerfeld_coefficient_mJ_per_K2_per_mol_of_atoms": 0.81, "density_g_per_cm3": 8.54, "volume_Å3_per_atom": 19.04, "magnetic_order": "none", "formation_energy_with_spin_orbit_eV_per_atom": -0.59, "band_gap_with_spin_orbit_eV": 0.0, "states_at_fermi_level_with_spin_orbit_per_eV_per_atom": 0.33, "dimensions_of_bonding": 3, "is_polar": false, "nearest_neighbours_Å": {"Au–Si": 2.44, "Au–Al": 2.56, "Ca–Si": 3.2}, "neighbours": {"Ca": "6 Si (4 at 3.20 and 2 at 3.46 Å), 8 Au (4 at 3.26 and 4 at 3.33 Å) and 2 Al at 3.46 Å [1 more Si at 4.00 Å]", "Au1 and Au2": "4 Si at 2.56 Å, 4 Au at 2.99 Å and 4 Ca at 3.33 Å", "Au3": "3 Si (1 at 2.44 and 2 at 2.56 Å), 2 Al at 2.56 Å and 4 Ca at 3.26 Å", "Al": "4 Au at 2.56 Å, 4 Si at 2.99 Å and 4 Ca at 3.46 Å [distorted cuboctahedron]", "Si1": "4 Au at 2.56 Å, 4 Al at 2.99 Å and 4 Ca at 3.46 Å [distorted cuboctahedron]", "Si2": "5 Au (1 at 2.44 and 4 at 2.56 Å) and 4 Ca at 3.20 Å"}, "lowest_mixture_of_other_formulas": [{"formula": "Ca2Au6Al3", "space_group": "R-3c", "share_of_atoms": 0.367, "formation_energy_eV_per_atom": -0.683, "structure_is_from": "OQMD"}, {"formula": "CaAu2Si2", "space_group": "I4/mmm", "share_of_atoms": 0.333, "formation_energy_eV_per_atom": -0.51, "structure_is_from": "the Materials Project"}, {"formula": "CaAuSi", "space_group": "Imm2", "share_of_atoms": 0.2, "formation_energy_eV_per_atom": -0.744, "structure_is_from": "OQMD"}, {"formula": "Si", "share_of_atoms": 0.1}], "energy_above_that_mixture_meV_per_atom": 11}, "notes_on_the_results": {"notes": ["No lower state came from starting with parallel spins."]}, "run_times": {"relaxation_and_ground_state": ["The learned potential PET-MAD, first guess at the structure, which DFT may not use (10 atoms): 11 s on 4 vCPUs (AMD EPYC).", "Our DFT code, r²SCAN single point, 5 runs (10 atoms): from 11 s (64 k-points, spin-polarised) to 21 s (486 k-points) on 4 vCPUs (AMD EPYC), summing to 76 s.", "Our DFT code, r²SCAN relaxation (10 atoms, 196 k-points, 5 steps): 20 s on 4 vCPUs (AMD EPYC).", "Our DFT code, r²SCAN relaxation (10 atoms, 486 k-points, 5 steps): 20 s on 16 vCPUs (AMD EPYC).", "Our DFT code, r²SCAN single point with band energies (10 atoms, 256 k-points, bands at 115 k-points): 14 s on 16 vCPUs (AMD EPYC).", "Our DFT code, r²SCAN single point with density of states (10 atoms, 147 k-points, 1,176-point k-mesh for the density of states): 20 s on 4 vCPUs (AMD EPYC).", "Our DFT code, r²SCAN+SOC single point with density of states (10 atoms, 147 k-points, 1,176-point k-mesh for the density of states): 34 s on 16 vCPUs (AMD EPYC).", "Together these used 27 vCPU-minutes."]}}